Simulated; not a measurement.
{"formula": "NH4H2PO3", "space_group": "P2_1/c", "property": "effective masses", "method": {"name": "r²SCAN+rVV10 without spin–orbit coupling or phonons, as the bare bands' conductivity masses, averaged over each edge's carriers at 300 K", "program": "The DFT code and BoltzTraP2 26.3.1"}, "notes": ["A carrier's mass is the harmonic mean over directions.", "The distance to the next band is the least at one k-point, among the states within 0.1 eV of the edge.", "Coordinates of k are in the reciprocal axes of the conventional cell.", "The remaining notes are on the crystal's structure and ground state.", "In a crystal of molecules, the gap in r²SCAN+rVV10 was typically 35 to 45% narrower than by G₀W₀ in our tests."], "caution": "Some of these results are doubtful; see the notes after them.", "structure": {"cell": {"a": 6.23, "b": 7.864, "c": 8.831, "beta": 121.23}, "sites": [["N", "4e", 0.1032, 0.1299, 0.3815], ["H", "4e", 0.0787, 0.587, 0.1912], ["H", "4e", 0.1292, 0.2428, 0.3341], ["H", "4e", 0.1543, 0.1417, 0.512], ["H", "4e", 0.2174, 0.0404, 0.371], ["H", "4e", 0.3233, 0.7293, 0.9472], ["H", "4e", 0.3275, 0.0643, 0.0958], ["P", "4e", 0.4235, 0.5947, 0.6742], ["O", "4e", 0.2598, 0.7276, 0.5238], ["O", "4e", 0.3026, 0.1032, 0.7678], ["O", "4e", 0.3626, 0.6179, 0.8174]], "relaxed_in": "r²SCAN+rVV10", "starting_structure": "a calculated one from the Materials Project"}, "values": {"electron_mass_mₑ": 2.5, "electron_masses_by_direction_mₑ": {"at 4° from [10−1]": 1.4, "at 18° from [101]": 3.7, "along b": 4.2}, "electron_density_of_states_mass_mₑ": 5.2, "effective_density_of_conduction_states_at_300_K_per_cm3": 3e+20, "conduction_bottom_at": "near k = (0.03, 0.06, 0.21)", "distance_to_the_next_conduction_band_eV": 0.0, "hole_mass_mₑ": 5.2, "hole_masses_by_direction_mₑ": {"along c": 2.9, "along b": 5.6, "normal to the bc plane": 18}, "hole_density_of_states_mass_mₑ": 6.5, "effective_density_of_valence_states_at_300_K_per_cm3": 4.2e+20, "valence_top_at": "zone-boundary point k = (0.5, 0, 0)", "distance_to_the_next_valence_band_eV": 0.0}, "ground_state": {"method": "r²SCAN+rVV10", "program": "dft", "energy_above_hull_meV_per_atom": 8, "magnetic_order": "none"}, "notes_on_the_results": {"notes": ["A check of the slopes at some points suggests that the interpolation makes the holes about 12% too heavy."], "on_the_method": {"known_error": "We have no test on crystals of molecules or on bands as narrow as its holes', whose masses depend strongly on the functional, and whose real carriers often hop as small polarons."}}, "run_times": {"this_property": ["r²SCAN+rVV10 single point with band energies, 7 runs (44 atoms, 24 k-points): from 6 s (bands at 1 k-point) to 32 s (bands at 288 k-points) on 16 vCPUs (AMD EPYC), summing to 2.4 min.", "BoltzTraP2, band interpolation and Boltzmann transport (44 atoms, 8 bands, 812 irreducible k-points): 24 s on 4 vCPUs (AMD EPYC).", "Together these used 39 vCPU-minutes."]}}